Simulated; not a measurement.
{"material": "SbI₃ on BiOBr", "family": "stacked monolayers of unlike semiconductors", "design": {"first": "BiOBr", "second": "SbI3"}, "what": "The band offsets of one monolayer on another. The barrier for an electron is the second sheet's conduction edge less the first's, and for a hole the first's valence edge less the second's. Where a sheet's two faces are of different elements, the one named last faces the other sheet. A polar sheet's free structure may be given either way up. No sheet's stability was tested. Structures are Cartesian, in Å.", "method": "The programs are VASP 6.6.1 (our patched build r9) and our DFT code, both without spin polarisation. Each free sheet is relaxed in r²SCAN+rVV10 in VASP, within its structure type, after a rough relaxation in PBEsol. Its band edges against the vacuum are from HSE06 in VASP, plus a shift by spin–orbit coupling. Its r²SCAN edges, which are given for comparison, are also VASP's, without the coupling. For BiOBr, the spin–orbit shift is the difference between HSE06's bands with and without the coupling, in our DFT code. That sheet's bands are then interpolated onto a finer k-mesh, with the help of r²SCAN's bands with the coupling, also from our DFT code. For SbI₃, the spin–orbit shift is from r²SCAN in VASP. A slightly strained common cell gives the spacing, the binding and the dipole that joining makes, which is added to the offsets. The stack is relaxed in r²SCAN+rVV10 in VASP, with no dipole correction, and then in our DFT code, with a dipole correction, to forces of 0.03 eV/Å. Its binding and dipole are from single points in r²SCAN+rVV10 in our DFT code, with a dipole correction and without spin–orbit coupling. The common cell stands for a twisted or incommensurate stack, on which the spacing and binding depend. The sheets' mixing of states and screening of each other are left out, as are excitons, and an alloy is one ordered cell. The check against measurements used only VASP, with spin–orbit shifts from r²SCAN, so the steps in our DFT code are untested against measurement.", "check_against_measurements": {"summary": "No barrier for electrons was scored against a measurement in this family. Five between dichalcogenides of Mo, W or Pt were missed by 0.07 eV on average (Baranowski 2017, Li 2021, Catanzaro 2023, Zhao 2024, Zhang 2025). The one that was found for another sheet, from MoS₂ into BN, is converted from two measurements for holes that disagree (Xing 2020, Huberich 2026), and the calculation is 1.3 eV under their mean. The barrier for holes failed its check, mostly through doubtful measurements that it missed by up to 2.8 eV, as from WSe₂ into SnS₂ (Zribi 2019). It was 0.4 to 0.5 eV too small into BN from three dichalcogenides (Ulstrup 2019, Sushko 2020, Magorrian 2022), and 0.4 too large from MoSe₂ into PbI₂ (Xiao 2020). From WS₂ into GaS it is 0.97 eV, against 0.58 for stoichiometric GaS and 0.92 for a sulphur-poor film (Lu 2021). The least change below is a guess from those misses. No binding energy was checked.", "properties": {"barrier for electrons": {"bar": "unchecked", "least_change_taken_as_resolved": "0.6 eV"}}, "failed": {"barrier for holes": "an error in a change of 1.12 eV, against a bar of 0.35 and 1.07 for predicting no change, mostly through three doubtful measurements among nine"}}, "caution": "Some of these results are doubtful; see the notes after them.", "first": {"name": "BiOBr", "formula": "BiOBr", "structure_type": "square, like PbFCl", "edges_against_the_facing_vacuum_eV": {"r2SCAN": {"valence": -7.564, "conduction": -4.671}, "HSE06": {"valence": -7.965, "conduction": -4.554}, "HSE06_with_spin_orbit_shift": {"valence": -7.894, "conduction": -4.886}}, "edges_in_this_cell's_zone": ["0.43 Å⁻¹ from Γ", "Γ"], "gap_eV": 3.008, "least_direct_gap_eV": 3.494, "vacuum_rise_from_far_to_facing_side_eV": 0.0, "before_relaxing": {"symbols": ["Br", "Bi", "O", "O", "Bi", "Br"], "cell": [[3.876, 0.0, 0.0], [0.0, 3.876, 0.0], [0.0, 0.0, 19.5568]], "positions": [[0.0, 1.938, 7.0], [1.938, 0.0, 8.57], [0.0, 0.0, 9.7784], [1.938, 1.938, 9.7784], [0.0, 1.938, 10.9868], [1.938, 0.0, 12.5568]]}, "relaxed": {"symbols": ["Br", "Bi", "O", "O", "Bi", "Br"], "cell": [[3.898325, 0.0, 0.0], [0.0, 3.898325, 0.0], [0.0, 0.0, 19.696938]], "positions": [[0.0, 1.949162, 7.0], [1.949162, 0.0, 8.593389], [0.0, 0.0, 9.848469], [1.949162, 1.949162, 9.848469], [0.0, 1.949162, 11.103549], [1.949162, 0.0, 12.696938]]}}, "second": {"name": "SbI3", "formula": "SbI3", "structure_type": "a honeycomb of octahedra, like BiI₃", "edges_against_the_facing_vacuum_eV": {"r2SCAN": {"valence": -6.303, "conduction": -3.848}, "HSE06": {"valence": -6.57, "conduction": -3.783}, "HSE06_with_spin_orbit_shift": {"valence": -6.431, "conduction": -4.015}}, "edges_in_this_cell's_zone": ["0.33 Å⁻¹ from Γ", "Γ"], "gap_eV": 2.416, "least_direct_gap_eV": 2.592, "vacuum_rise_from_far_to_facing_side_eV": 0.0, "before_relaxing": {"symbols": ["I", "I", "I", "Sb", "I", "I", "Sb", "I"], "cell": [[7.034205, 0.0, 0.0], [-3.517102, 6.0918, 0.0], [0.0, 0.0, 17.204883]], "positions": [[1.172367, 2.0306, 7.0], [2.344735, 0.0, 10.204883], [4.68947, -0.0, 7.0], [0.0, 4.0612, 8.602441], [2.344735, 4.0612, 10.204883], [-2.344735, 4.0612, 7.0], [3.517102, 2.0306, 8.602441], [-1.172367, 2.0306, 10.204883]]}, "relaxed": {"symbols": ["I", "I", "I", "Sb", "I", "I", "Sb", "I"], "cell": [[7.439989, 0.0, 0.0], [-3.719994, 6.443219, 0.0], [0.0, 0.0, 17.555142]], "positions": [[1.267696, 2.195714, 7.0], [2.535392, 0.0, 10.555142], [4.904597, 0.0, 7.0], [0.0, 4.295479, 8.777571], [2.452298, 4.247505, 10.555142], [-2.452298, 4.247505, 7.0], [3.719994, 2.14774, 8.777571], [-1.267696, 2.195714, 10.555142]]}}, "alignment": "type II, with electrons in BiOBr and holes in SbI₃, 1.54 eV apart", "barriers_from_first_into_second_eV": {"electron": 0.873, "hole": -1.464}, "stack": {"principal_strains": [[0.0229, 0.0029], [-0.0029, -0.0214]], "spacing_A": 3.498, "rigid_binding_meV_per_A2": 10.64, "rise_of_second_sheet_by_the_dipole_eV": 0.002, "before_relaxing": {"symbols": ["Br", "Bi", "O", "O", "Bi", "Br", "Br", "Bi", "O", "O", "Bi", "Br", "Br", "Bi", "O", "O", "Bi", "Br", "Br", "Bi", "O", "O", "Bi", "Br", "Br", "Bi", "O", "O", "Bi", "Br", "Br", "Bi", "O", "O", "Bi", "Br", "Br", "Bi", "O", "O", "Bi", "Br", "Br", "Bi", "O", "O", "Bi", "Br", "Br", "Bi", "O", "O", "Bi", "Br", "Br", "Bi", "O", "O", "Bi", "Br", "Br", "Bi", "O", "O", "Bi", "Br", "Br", "Bi", "O", "O", "Bi", "Br", "Br", "Bi", "O", "O", "Bi", "Br", "Br", "Bi", "O", "O", "Bi", "Br", "Br", "Bi", "O", "O", "Bi", "Br", "I", "I", "I", "Sb", "I", "I", "Sb", "I", "I", "I", "I", "Sb", "I", "I", "Sb", "I", "I", "I", "I", "Sb", "I", "I", "Sb", "I", "I", "I", "I", "Sb", "I", "I", "Sb", "I", "I", "I", "I", "Sb", "I", "I", "Sb", "I"], "cell": [[12.610109, 0.0, 0.0], [6.305054, 18.545754, 0.0], [0.0, 0.0, 26.76208]], "positions": [[15.762636, 15.454796, 7.0], [13.240615, 16.691179, 8.593389], [15.13213, 17.309371, 9.848469], [13.87112, 14.836604, 9.848469], [15.762636, 15.454796, 11.103549], [13.240615, 16.691179, 12.696938], [4.413538, 11.745645, 7.0], [14.501626, 12.982028, 8.593389], [16.393141, 13.60022, 9.848469], [15.132131, 11.127453, 9.848469], [4.413538, 11.745645, 11.103549], [14.501626, 12.982028, 12.696938], [11.979603, 14.218412, 7.0], [9.457582, 15.454796, 8.593389], [11.349098, 16.072987, 9.848469], [10.088087, 13.600221, 9.848469], [11.979603, 14.218412, 11.103549], [9.457582, 15.454796, 12.696938], [13.240614, 10.509261, 7.0], [10.718593, 11.745645, 8.593389], [12.610109, 12.363836, 9.848469], [11.349098, 9.89107, 9.848469], [13.240614, 10.509261, 11.103549], [10.718593, 11.745645, 12.696938], [14.501625, 6.80011, 7.0], [11.979604, 8.036494, 8.593389], [13.87112, 8.654685, 9.848469], [12.610109, 6.181919, 9.848469], [14.501625, 6.80011, 11.103549], [11.979604, 8.036494, 12.696938], [8.19657, 12.982029, 7.0], [5.674549, 14.218412, 8.593389], [7.566065, 14.836604, 9.848469], [6.305055, 12.363837, 9.848469], [8.19657, 12.982029, 11.103549], [5.674549, 14.218412, 12.696938], [9.457581, 9.272878, 7.0], [6.93556, 10.509261, 8.593389], [8.827076, 11.127453, 9.848469], [7.566066, 8.654686, 9.848469], [9.457581, 9.272878, 11.103549], [6.93556, 10.509261, 12.696938], [10.718592, 5.563727, 7.0], [8.196571, 6.80011, 8.593389], [10.088087, 7.418302, 9.848469], [8.827076, 4.945535, 9.848469], [10.718592, 5.563727, 11.103549], [8.196571, 6.80011, 12.696938], [11.979603, 1.854576, 7.0], [9.457582, 3.090959, 8.593389], [11.349098, 3.709151, 9.848469], [10.088087, 1.236384, 9.848469], [11.979603, 1.854576, 11.103549], [9.457582, 3.090959, 12.696938], [5.674549, 8.036494, 7.0], [3.152528, 9.272877, 8.593389], [5.044043, 9.891069, 9.848469], [3.783033, 7.418302, 9.848469], [5.674549, 8.036494, 11.103549], [3.152528, 9.272877, 12.696938], [6.93556, 4.327343, 7.0], [4.413539, 5.563726, 8.593389], [6.305054, 6.181918, 9.848469], [5.044044, 3.709152, 9.848469], [6.93556, 4.327343, 11.103549], [4.413539, 5.563726, 12.696938], [8.196571, 0.618192, 7.0], [5.674549, 1.854576, 8.593389], [7.566065, 2.472767, 9.848469], [6.305055, 1e-06, 9.848469], [8.196571, 0.618192, 11.103549], [5.674549, 1.854576, 12.696938], [3.152527, 3.09096, 7.0], [13.240615, 4.327343, 8.593389], [2.522022, 4.945535, 9.848469], [1.261011, 2.472768, 9.848469], [3.152527, 3.09096, 11.103549], [13.240615, 4.327343, 12.696938], [10.718592, 17.927563, 7.0], [1.891517, 0.618192, 8.593389], [3.783033, 1.236384, 9.848469], [8.827076, 17.309371, 9.848469], [10.718592, 17.927563, 11.103549], [1.891517, 0.618192, 12.696938], [6.93556, 16.691179, 7.0], [17.023647, 17.927563, 8.593389], [0.0, 0.0, 9.848469], [17.654153, 16.072988, 9.848469], [6.93556, 16.691179, 11.103549], [17.023647, 17.927563, 12.696938], [10.771479, 13.742603, 19.76208], [10.771479, 16.270604, 16.206938], [8.763684, 17.451754, 19.76208], [10.818424, 11.297453, 17.984509], [8.763685, 12.561453, 16.206938], [12.920109, 10.116304, 19.76208], [8.716739, 15.006603, 17.984509], [12.920109, 12.478602, 16.206938], [10.771479, 6.324301, 19.76208], [10.771479, 8.852303, 16.206938], [8.763684, 10.033452, 19.76208], [10.818424, 3.879151, 17.984509], [8.763685, 5.143151, 16.206938], [12.920109, 2.698002, 19.76208], [8.71674, 7.588301, 17.984509], [12.920109, 5.0603, 16.206938], [4.466424, 10.033452, 19.76208], [17.076533, 12.561453, 16.206938], [15.068739, 13.742603, 19.76208], [4.51337, 7.588302, 17.984509], [15.06874, 8.852302, 16.206938], [6.615054, 6.407153, 19.76208], [15.021794, 11.297452, 17.984509], [6.615054, 8.769451, 16.206938], [4.466424, 2.61515, 19.76208], [4.466424, 5.143152, 16.206938], [2.45863, 6.324301, 19.76208], [4.51337, 0.17, 17.984509], [2.458631, 1.434001, 16.206938], [12.920109, 17.534605, 19.76208], [2.411685, 3.87915, 17.984509], [6.615054, 1.351149, 16.206938], [17.076533, 17.451753, 19.76208], [10.771479, 1.434001, 16.206938], [8.763685, 2.61515, 19.76208], [17.123479, 15.006604, 17.984509], [15.06874, 16.270604, 16.206938], [6.615054, 13.825454, 19.76208], [8.71674, 0.169999, 17.984509], [6.615054, 16.187753, 16.206938]]}, "relaxed": {"symbols": ["Br", "Bi", "O", "O", "Bi", "Br", "Br", "Bi", "O", "O", "Bi", "Br", "Br", "Bi", "O", "O", "Bi", "Br", "Br", "Bi", "O", "O", "Bi", "Br", "Br", "Bi", "O", "O", "Bi", "Br", "Br", "Bi", "O", "O", "Bi", "Br", "Br", "Bi", "O", "O", "Bi", "Br", "Br", "Bi", "O", "O", "Bi", "Br", "Br", "Bi", "O", "O", "Bi", "Br", "Br", "Bi", "O", "O", "Bi", "Br", "Br", "Bi", "O", "O", "Bi", "Br", "Br", "Bi", "O", "O", "Bi", "Br", "Br", "Bi", "O", "O", "Bi", "Br", "Br", "Bi", "O", "O", "Bi", "Br", "Br", "Bi", "O", "O", "Bi", "Br", "I", "I", "I", "Sb", "I", "I", "Sb", "I", "I", "I", "I", "Sb", "I", "I", "Sb", "I", "I", "I", "I", "Sb", "I", "I", "Sb", "I", "I", "I", "I", "Sb", "I", "I", "Sb", "I", "I", "I", "I", "Sb", "I", "I", "Sb", "I"], "cell": [[12.610109, 0.0, 0.0], [6.305054, 18.545754, 0.0], [0.0, 0.0, 26.850931]], "positions": [[15.787154, 15.49221, 7.062891], [13.269151, 16.724927, 8.631528], [15.157621, 17.347151, 9.85979], [13.899857, 14.873198, 9.872651], [15.794367, 15.486044, 11.097554], [13.232848, 16.736878, 12.663543], [4.446539, 11.784347, 7.0587], [14.535549, 13.017067, 8.628436], [16.424228, 13.638462, 9.853024], [15.168746, 11.163839, 9.864106], [4.449756, 11.779471, 11.093545], [14.545752, 13.032583, 12.648397], [12.010175, 14.252003, 7.065288], [9.483645, 15.485644, 8.628652], [11.375974, 16.105865, 9.853935], [10.121089, 13.63091, 9.868874], [12.009141, 14.250161, 11.091275], [9.460459, 15.465628, 12.645032], [13.275072, 10.545601, 7.061666], [10.751479, 11.777716, 8.62954], [12.645093, 12.397575, 9.853338], [11.389513, 9.920888, 9.870903], [13.276412, 10.542802, 11.088602], [10.76449, 11.76259, 12.650337], [14.535543, 6.833974, 7.057021], [12.015043, 8.070106, 8.625837], [13.910078, 8.688435, 9.845272], [12.645545, 6.211893, 9.863897], [14.537117, 6.833327, 11.080103], [12.06318, 8.049518, 12.651905], [8.233259, 13.014027, 7.060503], [5.705335, 14.250998, 8.628901], [7.594472, 14.86629, 9.851003], [6.340919, 12.396028, 9.865418], [8.226845, 13.015321, 11.097318], [5.702809, 14.241716, 12.650253], [9.499502, 9.30552, 7.059687], [6.972291, 10.543605, 8.625963], [8.864272, 11.154925, 9.854465], [7.60848, 8.691192, 9.868188], [9.489956, 9.306576, 11.094321], [6.978063, 10.552193, 12.672189], [10.75091, 5.594611, 7.059841], [8.233378, 6.835788, 8.625751], [10.126789, 7.449848, 9.854163], [8.862356, 4.980187, 9.868341], [10.751282, 5.594266, 11.089271], [8.236419, 6.844105, 12.661561], [12.001099, 1.883714, 7.060078], [9.488598, 3.122825, 8.626727], [11.37796, 3.741061, 9.850411], [10.111989, 1.268479, 9.873071], [12.01035, 1.884821, 11.090977], [9.476727, 3.127027, 12.666616], [5.716487, 8.07314, 7.055172], [3.191865, 9.30956, 8.623779], [5.085804, 9.92647, 9.845815], [3.824131, 7.454042, 9.857907], [5.710319, 8.071075, 11.089266], [3.216687, 9.322702, 12.629314], [6.972363, 4.359819, 7.05949], [4.449819, 5.599642, 8.618977], [6.343816, 6.218307, 9.844503], [5.07663, 3.746193, 9.860191], [6.969534, 4.364183, 11.087163], [4.451836, 5.615114, 12.628835], [8.221994, 0.650313, 7.063072], [5.704199, 1.88728, 8.626138], [7.596075, 2.506775, 9.853084], [12.635889, 18.581313, 9.872726], [8.228297, 0.653857, 11.094754], [5.666811, 1.911751, 12.63792], [3.181465, 3.119846, 7.056856], [13.271884, 4.358699, 8.62251], [2.556985, 4.978207, 9.836903], [1.287063, 2.501197, 9.862171], [3.184731, 3.12648, 11.080549], [13.289847, 4.342683, 12.632635], [10.746719, 17.956972, 7.062293], [1.917792, 0.648195, 8.624913], [3.809227, 1.26818, 9.844931], [8.851762, 17.339804, 9.866549], [10.745797, 17.959448, 11.089285], [1.900124, 0.628715, 12.642621], [6.959463, 16.720556, 7.060473], [17.049876, 17.958122, 8.630088], [18.939006, 18.577367, 9.850807], [17.678381, 16.105455, 9.869737], [6.962589, 16.722342, 11.095867], [17.049755, 17.956539, 12.672814], [10.750867, 13.684561, 19.587665], [10.811362, 16.324746, 16.125239], [8.690439, 17.340238, 19.717249], [10.696452, 11.241272, 17.817422], [8.660819, 12.579538, 15.969317], [12.783859, 10.070492, 19.640995], [8.672198, 14.967605, 17.806209], [12.831527, 12.365702, 16.018115], [10.676479, 6.297578, 19.771735], [10.59529, 8.788752, 16.045763], [8.597981, 10.011214, 19.630617], [10.736133, 3.812008, 18.038959], [8.677785, 5.032743, 16.195608], [12.790922, 2.592964, 19.907299], [8.60349, 7.516885, 17.929351], [12.869477, 5.057295, 16.36241], [4.387401, 10.019914, 19.718437], [4.403978, 12.417442, 15.991284], [14.981539, 13.699076, 19.559986], [4.39086, 7.488493, 18.048437], [14.852689, 8.642229, 16.254733], [6.548097, 6.347294, 19.815942], [14.950476, 11.206026, 17.841673], [6.434092, 8.612539, 16.116447], [4.421661, 2.49119, 19.92769], [4.436288, 4.987799, 16.376688], [2.372367, 6.262716, 19.943007], [4.479926, 0.108899, 18.022647], [2.378395, 1.431328, 16.304002], [12.918337, 17.374216, 19.732712], [2.34871, 3.791799, 18.178928], [6.608377, 1.346379, 16.224665], [17.119238, 17.269185, 19.651707], [10.797211, 1.4093, 16.195962], [8.650476, 2.448687, 19.794698], [17.074657, 14.922022, 17.771905], [15.018025, 16.228747, 16.029898], [6.589884, 13.688688, 19.560131], [8.704416, 0.086294, 17.938589], [6.588583, 16.223919, 16.014546]]}}, "notes_on_the_results": {"warnings": ["In this cell SbI₃ ripples by 0.4 Å from crest to trough, in r²SCAN+rVV10. The spacing is between the faces' mean heights, and the binding is against the sheets held in that shape. The cell compresses that sheet, which probably enlarges the ripple."]}, "run_times": ["HSE06 bands of a free sheet in our DFT code, on 12×12 k-points (6 atoms): 75 s on 16 vCPUs (Intel Xeon).", "HSE06 bands of a free sheet with spin–orbit coupling in our DFT code, on 12×12 k-points (6 atoms): 944 s on 16 vCPUs (Intel Xeon).", "r²SCAN bands of a free sheet with spin–orbit coupling in our DFT code, on 24×24 k-points (6 atoms): 64 s on 16 vCPUs (Intel Xeon).", "relaxation in r²SCAN+rVV10, in our DFT code (130 atoms): 105 s on 32 vCPUs (AMD EPYC).", "single point in r²SCAN+rVV10, in our DFT code (130 atoms): 46 s on 32 vCPUs (AMD EPYC).", "single point in r²SCAN+rVV10, in our DFT code, 2 runs (40 to 90 atoms): 72 to 84 s each on 16 vCPUs (Intel Xeon)."]}